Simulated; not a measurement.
{"formula": "Zn3V4(PO4)6", "space_group": "P-1", "property": "magnetic ground state among collinear orders", "method": {"name": "r²SCAN+U (U = 1 eV on V)", "program": "dft", "known_error": "On oxides and halides with a U in our tests, it told rightly whether a magnet has a net moment or is an antiferromagnet in 158 of 184, missed measured ordered moments by 0.3 μB on average, and gave an order to 10 of 11 that really have none. Its competing phases and elements may have used one too. Put on one zero, their energies agreed within 0.13 meV per atom in nine of ten, but about one magnetic run in fifty ended in another state."}, "notes": ["The moments are spins alone, and a site's is that within a sphere whose radius is about 0.4 of its atom's shortest bond.", "A label such as V1 counts that element's sites, in the structure's order.", "In our tests on oxides, the gap in r²SCAN with a U missed measured ones by 0.5 eV on average, and was about as often too wide as too narrow."], "caution": "Some of these results are doubtful; see the notes after them.", "values": {"magnetic_order": "antiferromagnetic", "kind_of_order_is_decided_in_this_method": true, "net_moment_μB_per_formula_unit": 0.0, "site_moments_μB": {"V1": [1.51, -1.51], "V2": [1.5, -1.5]}, "list_of_orders": [{"order": "the ground state's order (spins opposed in all of the V2–V2 pairs at 3.08 Å, none of the V1–V1 pairs at 3.21 Å, all of the V1–V2 pairs at 4.29 Å and all of the V1–V1 pairs at 4.73 Å)", "energy_meV_per_magnetic_atom": -9.1}, {"order": "spins opposed in all of the V2–V2 pairs at 3.08 Å, none of the V1–V1 pairs at 3.21 Å, all of the V1–V2 pairs at 4.29 Å and none of the V1–V1 pairs at 4.73 Å", "energy_meV_per_magnetic_atom": -8.8}, {"order": "spins opposed in all of the V2–V2 pairs at 3.08 Å, all of the V1–V1 pairs at 3.21 Å, none of the V1–V2 pairs at 4.29 Å and none of the V1–V1 pairs at 4.73 Å", "energy_meV_per_magnetic_atom": -8.4}, {"order": "parallel spins", "energy_meV_per_magnetic_atom": 0}]}, "structure": {"cell": {"a": 6.366, "b": 7.861, "c": 9.366, "alpha": 105.64, "beta": 108.58, "gamma": 101.09}, "sites": [["Zn", "1a", 0, 0, 0], ["Zn", "2i", 0.2831, 0.8129, 0.293], ["V", "2i", 0.0444, 0.7148, 0.5223], ["V", "2i", 0.3894, 0.4618, 0.1143], ["P", "2i", 0.0867, 0.5917, 0.8337], ["P", "2i", 0.2277, 0.1437, 0.7683], ["P", "2i", 0.3964, 0.2305, 0.3676], ["O", "2i", 0.0164, 0.1795, 0.6571], ["O", "2i", 0.0628, 0.5416, 0.6548], ["O", "2i", 0.1035, 0.7885, 0.9129], ["O", "2i", 0.1238, 0.5407, 0.1626], ["O", "2i", 0.2151, 0.9428, 0.708], ["O", "2i", 0.2286, 0.201, 0.9409], ["O", "2i", 0.2454, 0.2789, 0.4602], ["O", "2i", 0.2754, 0.0343, 0.2374], ["O", "2i", 0.3075, 0.5427, 0.9197], ["O", "2i", 0.3688, 0.762, 0.5059], ["O", "2i", 0.449, 0.3642, 0.2833], ["O", "2i", 0.4558, 0.2645, 0.7705]], "relaxed_in": "r²SCAN+U (U = 1 eV on V)", "starting_structure": "a measured one from the Crystallography Open Database"}, "ground_state": {"method": "r²SCAN+U", "program": "dft", "energy_above_hull_meV_per_atom": 0}, "notes_on_the_results": {"notes": ["By their coarse meshes of k-points, the list's energies can be several meV off.", "Spins are opposed in all of the V2–V2 pairs at 3.04 Å and in none of the V1–V1 pairs at 3.20 Å.", "This is the lowest state found from 35 collinear starts. The list's distances and energies, per V, are from rougher runs with fewer k-points, on the structure relaxed from parallel spins. With the two compared states relaxed and with the full k-points, this state lies 10.6 meV per V below parallel spins. The list leaves out further states, from −8.2 up.", "The electrons with a U may settle in several states, and this is the lowest that a search found in this cell."]}}